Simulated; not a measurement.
{"property": "binding of a point defect to a dislocation", "host": "GaAs", "host_structure": "zinc-blende", "dislocation": "Lomer edge dislocation", "burgers_vector": "1/2⟨110⟩, 4.01 Å long", "line": "⟨110⟩", "glide_plane": "{001}", "core": "As core", "form": "5/7 ring (rings as seen along the line)", "defect": "Ge in place of Ga", "series": ["Substitutes for Ga, and its vacancy, at the Lomer edge dislocation (As core) in GaAs, by defect", "Ge in place of Ga at the dislocations of GaAs, by dislocation"], "definition": "The defect's energy in the perfect crystal less that at its best place found at the core, each over the same cell without it, so that a positive value means attraction. The defect is defined by the atoms added and removed, and may take any shape. The main value has the Fermi level 47% of the way up each method's own gap, which is about as near to the middle as the clean cores stay neutral in HSE06, and on each side the charge that HSE06 makes stable there, among those found. The cores' own bands keep their filling.", "cell": "A periodic cell of 560 atoms, 16.0 Å long along the line, has two straight dislocations of opposite sign. Each lies 20 Å from the nearest other, and the cell was strained to cancel its mean stress, except along the line. The two cores are chemically unlike, and can carry opposite charges, which shifts each one's electrostatic potential. One dislocation takes the defect.", "method": "Plane-wave PAW DFT in our DFT code, at 0 K, with no vibrations or spin–orbit coupling. Every run has a cutoff of 330 eV (the middle of its fade, and below the program's default for many elements), with our DFT code's larger frozen core for As, and Gaussian smearing of 0.01 eV. r²SCAN relaxed the structures, at its own lattice. The values in HSE06 and a dielectric-dependent r²SCAN hybrid (8.6% exact exchange, which is 1/ε∞ in r²SCAN) are single points on those. Each supercell's energy follows our DFT code's search for lower electronic states, magnetic ones included. The reference is a perfect supercell of 576 atoms with the same length along the line. Forces are under 0.02 eV/Å, at the k-point (¼, ¼, ¼). Charged cells have Kumagai and Oba's correction, with r²SCAN's static permittivity (a mean of 13.7), and the two cells are aligned by the potential at the atoms farthest from the cores. A charge counts only where our own test finds its carriers bound to the defect, and not spread through the cell or along a core. A carrier that only a hybrid's own relaxation would trap is missed.", "search": "At the core the learned potential PET-MAD made 56 relaxations, from unlike sites and from random leaps. At each charge of the main search another learned potential relaxed 35 starts. DFT relaxed 17 structures: the lowest of those and some sites picked for their strain or bonding, and at other charges its own lowest and some with a bond opened. The perfect crystal was searched likewise, with 6 in DFT.", "known_errors": "This kind of calculation missed its small check against measurements. In Si, r²SCAN binds neutral O 44% and neutral B 90% more strongly than measured, and neutral Au 53% more weakly, though measurements average over sites. A weaker check of sites, mostly against images of nitride alloys, passed with 9 of 10: in eight cases in GaN, AlN and diamond (four from one experiment) r²SCAN puts the solute on the observed side of the core, as its size alone would, and in GaN it picks the dislocation that gathers more Al, but not the one that gathers more Mg. Binding energies in other hosts, and the charge levels, are unchecked. In 15 repeats, a cell with 1.8 times the atoms changed r²SCAN's binding by 0.025 eV (3%) on average, and by up to 0.08 eV (20%) for a charged dopant in GaAs. In 5, a longer line changed it by 0.016 eV (1%) on average. In 29 random cases, two searches from different seeds, one twice as wide and neither with exchanges of atoms, gave main values within 0.05 eV in 25. For a vacancy and an interstitial in SiC they differed by 0.6 and 0.7 eV (19 and 66%). In 6 cases the energy at some charge differed by over 0.1 eV, so the other charges and the levels are less sure. On 67 bindings in 14 semiconductors, r²SCAN in VASP differed by 0.024 eV (2%) on average, and at most by 0.18 eV (43%), for Cu in InP. That leaves out five in which VASP ended in another spin state, and those in which it gave no value. In 58 tests of r²SCAN, PBEsol and RPBE on small cells, these settings gave forces within 0.5% of those at 600 eV with the default cores.", "doubts": ["A charged defect's binding here includes the electrostatic potential of a charged line, which depends on the distance to the other core, and in a real crystal on its screening.", "Some of these results are doubtful; see the notes after them."], "charge": {"at_the_core": 1, "in_the_perfect_crystal": 1}, "binding_energy_eV": {"r²SCAN": 0.03, "HSE06": 0.05, "dielectric-dependent r²SCAN hybrid": 0.03}, "agreement": "At least one is within 0.03 eV of zero, so the sign is unsure. They span 0.02 eV, or 55% of their mean size.", "by_charge": {"+1": {"r²SCAN at the core": "4 As at 2.38–2.39 Å, 0.0 μB", "r²SCAN in the perfect crystal": "4 As at 2.46 Å, 0.0 μB", "binding_eV": {"r²SCAN": 0.03, "HSE06": 0.05}}, "0": {"r²SCAN at the core": "4 As at 2.56–2.78 Å, 1.0 μB, but not stable while the clean core is neutral, so the core itself may hold these carriers", "r²SCAN in the perfect crystal": "4 As at 2.51–2.52 Å, 1.0 μB, and metastable, as freeing carriers to a band gains 0.29 eV"}, "−1": {"r²SCAN at the core": "4 As at 2.61–2.84 Å, 0.0 μB, but not stable while the clean core is neutral, so the core itself may hold these carriers", "r²SCAN in the perfect crystal": "4 As at 2.53–2.54 Å, 0.0 μB, and metastable, as freeing carriers to a band gains 0.75 eV"}, "−3": {"r²SCAN at the core": "leaves electrons in a band", "r²SCAN in the perfect crystal": "not calculated"}}, "charge_levels": {"about": "Transitions between the charges that count, in eV above the perfect crystal's valence edge, so with no shallow, hydrogen-like ones. HSE06 has only the charges that r²SCAN makes stable in or near its gap, at the core or in the crystal. The core's are given only within the window in which the clean core stays neutral, as judged by the clean array's bands and by opening a bond to trap two carriers.", "r²SCAN": {"crystal's_gap": 0.96, "in_the_perfect_crystal": "none found", "window": [0.24, 0.37], "at_the_core": "none found", "binding_eV_with_the_Fermi_level_at_the_window's_ends": [0.03, 0.03]}, "HSE06": {"crystal's_gap": 1.36, "in_the_perfect_crystal": "none found", "window": [0.28, 0.69], "at_the_core": "none found", "binding_eV_with_the_Fermi_level_at_the_window's_ends": [0.05, 0.05]}}, "by_place": {"about": "r²SCAN's binding at each unlike place that it relaxed, with the charge +1 there and in the perfect crystal. It leaves out 2 where the defect didn't hold that charge or the other dislocation changed, which may be lower. ", "columns": ["x from the core's middle (Å)", "y", "the clean site's volume (% over the crystal's)", "nearest atoms", "binding (eV)"], "rows": [[0.0, 5.6, -8.6, "4 As at 2.38–2.39 Å", 0.03], [9.3, 2.2, 1.2, "4 As at 2.40–2.55 Å", -0.01], [9.8, 8.0, 0.0, "4 As at 2.43–2.48 Å", -0.01, "between the dislocations"], [-5.4, 2.3, 0.1, "4 As at 2.38–2.52 Å", -0.15], [2.7, -0.5, 7.7, "4 As at 2.45–2.61 Å", -0.44]]}, "structures_in_r²SCAN": {"about": "Of the main states. Atoms are given in Å from the guest, with z along the line, and at the core y normal to {001}. The crystal's nearest neighbours are 2.45 Å apart. A Löwdin charge depends on its basis, and suits only a comparison of the two places.", "clean_core": {"period_ang": 4.01, "in_8.02_ang_of_line": {"rings_of_3_4_5_or_7_atoms": {"5": 4, "7": 4}, "atoms_without_their_four_usual_neighbours": {"As bonded to 1 As and 3 Ga": 4}}, "shortest_and_longest_bonds_ang": {"Ga–As": [2.36, 2.66], "As–As": [2.49, 2.49]}, "least_and_greatest_bond_angle_deg": [93, 127]}, "at_the_core": {"ang_from_the_core's_middle": 5.6, "side": "the extra half-plane's (compressed)", "clean_site's_Voronoi_volume_percent_over_the_crystal's": -8.6, "clean_site's_neighbours": {"As": 4}, "electron's_potential_energy_at_the_clean_site_over_the_far_atoms'_eV": -0.01, "nearest_atoms": "4 As at 2.38–2.39 Å", "ang_off_its_site": 0.01, "host_atoms_that_moved_over_0.3_bonds": 0, "Lowdin_charge_e": 0.27, "moment_added_to_the_cell_muB": 0.0, "charge_correction_eV": 0.06, "atoms": ["Ge 0.00 0.00 0.00", "As -2.01 1.28 0.00", "As 2.01 1.28 0.00", "As 0.00 -1.30 -2.01", "As 0.00 -1.30 2.01", "Ga -3.86 -0.29 0.00", "Ga 3.86 -0.29 0.00", "Ga -2.00 2.62 -2.03", "Ga -2.00 2.62 2.03", "Ga 2.00 2.62 2.03", "Ga 2.00 2.62 -2.03", "Ga -1.75 -2.90 -1.99", "Ga 1.75 -2.90 -1.99", "Ga 1.76 -2.90 1.99", "Ga -1.75 -2.90 1.99", "Ga 0.00 0.05 -4.02", "Ga 0.00 0.05 4.02", "As 0.00 3.93 -2.00", "As 0.00 3.93 2.01"]}, "in_the_perfect_crystal": {"nearest_atoms": "4 As at 2.46 Å", "ang_off_its_site": 0.0, "host_atoms_that_moved_over_0.3_bonds": 0, "Lowdin_charge_e": 0.25, "moment_added_to_the_cell_muB": 0.0, "charge_correction_eV": 0.06, "atoms": ["Ge 0.00 0.00 0.00", "As 0.00 2.46 0.00", "As -2.32 -0.82 0.00", "As 1.16 -0.82 -2.01", "As 1.16 -0.82 2.01", "Ga -3.47 0.02 -2.03", "Ga -1.17 3.27 -2.03", "Ga -3.47 0.02 2.03", "Ga -1.18 3.27 2.03", "Ga 2.35 3.27 0.00", "Ga 1.15 -3.31 -1.99", "Ga 3.50 0.02 -1.99", "Ga 1.15 -3.30 1.99", "Ga 3.50 0.02 1.99", "Ga -0.03 0.02 -4.03", "Ga -2.30 -3.31 0.00", "Ga -0.03 0.02 4.03"]}}, "notes_on_the_results": {"doubts": ["In r²SCAN the clean cell would itself take up charge at that Fermi level, so the neutral line isn't the true reference there.", "So whatever happens over about 5 Å from a core may owe more to the cell than to a lone dislocation."]}, "run_times": ["r²SCAN relaxation of the host alone in the dipole's cell, with a search for lower electronic states, in our DFT code (560 atoms): 49 s on one H200.", "a search of a defect's sites and shapes, with the learned potential PET-MAD, 2 runs (560 to 576 atoms): 198 to 291 s each on 16 vCPUs (AMD EPYC).", "r²SCAN relaxation of the defect in the dipole's cell, with a search for lower electronic states, in our DFT code, 17 runs (560 atoms): 45 to 343 s each on one H100.", "relaxations with a learned potential, and not DFT, 7 runs (560 to 576 atoms): 2 to 9 s each on one shared H100.", "HSE06 single point of the defect in the dipole's cell, with a search for lower electronic states, in our DFT code, 2 runs (560 atoms): 92 to 93 s each on one H100.", "HSE06 single point of the host alone in the dipole's cell, with a search for lower electronic states, in our DFT code (560 atoms): 83 s on one H200.", "r²SCAN relaxation of carriers that the clean core traps, in the dipole's cell, with a search for lower electronic states, in our DFT code (560 atoms): 52 s on one H100.", "r²SCAN relaxation of carriers that the clean core traps, in the dipole's cell, with a search for lower electronic states, in our DFT code (560 atoms): 59 s on one H200.", "dielectric-dependent r²SCAN hybrid single point of the defect in the dipole's cell, with a search for lower electronic states, in our DFT code (560 atoms): 118 s on one H100.", "dielectric-dependent r²SCAN hybrid single point of the host alone in the dipole's cell, with a search for lower electronic states, in our DFT code (560 atoms): 116 s on one H200.", "r²SCAN relaxation of the host alone in the perfect supercell, with a search for lower electronic states, in our DFT code (576 atoms): 41 s on one H100.", "r²SCAN relaxation of the defect in the perfect supercell, with a search for lower electronic states, in our DFT code, 6 runs (576 atoms): 44 to 150 s each on one H100.", "HSE06 single point of the defect in the perfect supercell, with a search for lower electronic states, in our DFT code, 2 runs (576 atoms): 98 to 116 s each on one H100.", "HSE06 single point of the host alone in the perfect supercell, with a search for lower electronic states, in our DFT code (576 atoms): 87 s on one H200.", "dielectric-dependent r²SCAN hybrid single point of the defect in the perfect supercell, with a search for lower electronic states, in our DFT code (576 atoms): 123 s on one H100.", "dielectric-dependent r²SCAN hybrid single point of the host alone in the perfect supercell, with a search for lower electronic states, in our DFT code (576 atoms): 114 s on one H200."]}